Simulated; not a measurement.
{"material": "amorphous SiO₂/largely crystalline HfO₂ with an oxide layer of 50% C and 50% Ca", "family": "dipole layers between amorphous silica and largely crystalline hafnia", "design": {"dopant": "C", "codopant": "Ca", "share": 50}, "added_cations_1e14_per_cm2": {"C": 3.63, "Ca": 3.63}, "method": "Learned potentials made this structure. NEP89 quenched the two films, and PET-MAD relaxed them, and then, with every mass set to 25 u, melted the middle of the stack at 5000 K, held it at 3200 K for 4.5 ps, cooled it to 1400 K in 9 ps and then to 100 K, and relaxed it. r²SCAN at 500 eV (PAW, Γ point, dipole correction) then relaxed it for up to 12 steps, towards 0.12 eV/Å. Atoms tagged 0 stayed where the potentials put them, and those tagged 2 moved as one body. The undoped stacks' and crystalline oxides' values were calculated beforehand in the DFT code, with the same PAW files. A threshold shift is the vacuum step of a blank, which is the same stack with a layer of HfO₂, less this stack's. In trials with C alone, no chain of bonds joined the silica to the hafnia in 12 of 16 cells. The shift of such a cell is that of two separate faces with the oxide between them, and not of a bonded gate stack. About half of the carbon was free CO₂.", "check_against_measurements": "This method missed its check: for six elements, differences between mean shifts were 0.32 V off, where 0.25 was allowed and predicting no change gives 0.44. That supports a large change's direction, and not its size. The other quantities are unchecked. No measured shift was compared for C. No measured shift was compared for Ca.", "limits": "There is no silicon channel, gate metal or fixed charge, and the layer was put at the interface by hand. The potentials have no explicit long-range electrostatics. PET-MAD's energies favour large dipoles more than r²SCAN's do, so it probably exaggerates differences between layers. The slab's free faces can set its gap. The melt's height is fixed by an assumed volume for each oxide, which the added thickness mostly repeats.", "note": "This is one small glass. Its step scatters from glass to glass by 0.6 to 1.2 V, depending on the layer, so only the mean of many is a prediction. A state's shares are as the DFT code divides it among the atoms, and another division would give other shares.", "zero_of_the_shifts": "The blank only adds HfO₂ to HfO₂, which should shift nothing, yet its vacuum step lies 0.26 ± 0.05 V from that of the stack with no layer, for an unknown cause. So the zero of these shifts is unsure by about that much, and those from the blank were mostly more negative than the measured ones.", "threshold_shift_of_all_cells_V": {"mean": -0.777, "standard_error": 0.092, "cells": 124, "mean_from_the_stack_with_no_layer": -0.517}, "r2SCAN": {"vacuum_step_hafnia_less_silica_eV": 0.345, "slab_gap_eV": 3.233, "highest_filled_state_shares": {"O": 0.93, "Si": 0.0, "Hf": 0.06, "Ca": 0.01, "C": 0.0}, "lowest_empty_state_shares": {"O": 0.65, "Si": 0.34, "Hf": 0.0, "Ca": 0.01, "C": 0.0}, "threshold_shift_V": -1.953, "largest_force_left_eV_per_angstrom": 1.101, "dopants": {"C": {"effective_coordination_number": 2.36, "oxygen_bond_angstrom": 1.218, "share_of_its_oxygens_on_Si": 0.1, "share_of_its_oxygens_on_Hf": 0.3}, "Ca": {"effective_coordination_number": 4.59, "oxygen_bond_angstrom": 2.336, "share_of_its_oxygens_on_Si": 0.15, "share_of_its_oxygens_on_Hf": 0.7}}, "Si_O_Si_bridges": 47, "oxygens_on_one_Si": 2, "O_O_bonds": 0}, "structure_from_the_learned_potentials": {"cell_angstrom": [10.5, 10.5, 29.0], "elements": "O O O Si O Si O Si O O O Si Si O Si O Si O O Si O O O Si Si O O O Si Si O Si O Si O Si O Si O Si O O Si O Si O O O O Si O O O O O O O O O O Si O Si O Si O O O O O Si O Hf Hf O Hf O O O O O O Hf O Hf Hf O Hf O Hf O O O O O Hf Hf Hf O O Hf O Hf O O O O Hf Hf O O O Hf O O O Hf O O Hf O O O Hf O O O O O O Hf O Hf O O O Hf O O Hf O O Hf O Ca O O O C O O Ca C O O C O O C O Ca O Ca O", "tags": "11101001101000111110100100000011100101010110010010110101001111001000111022211212212212111122111211121212112121212212112221222121211121221212122111111111111111111111", "positions_angstrom": [[2.658, 5.738, 9.743], [4.117, 2.029, 11.604], [4.401, 0.353, 9.578], [3.048, 6.274, 8.266], [5.943, 6.232, 9.817], [3.704, 4.766, 5.801], [3.866, 1.414, 7.311], [4.393, 0.458, 11.196], [0.502, 9.168, 11.948], [5.513, 8.206, 5.186], [9.459, 5.244, 12.348], [8.765, 9.824, 6.119], [5.03, 0.634, 8.128], [2.208, 0.648, 5.362], [2.016, 8.959, 11.332], [5.884, 10.372, 11.615], [5.682, 7.445, 8.767], [8.239, 8.818, 11.418], [8.425, 1.598, 9.658], [8.962, 6.721, 6.31], [4.396, 5.772, 11.85], [8.94, 5.704, 7.59], [10.147, 10.12, 5.274], [2.89, 5.911, 11.325], [7.987, 1.631, 8.105], [7.657, 6.452, 5.339], [0.04, 3.918, 8.747], [5.44, 9.821, 7.237], [5.764, 9.775, 5.63], [8.961, 4.293, 8.386], [3.219, 9.971, 11.82], [6.639, 9.002, 11.136], [0.804, 1.299, 8.91], [3.611, 1.467, 5.711], [2.461, 5.691, 5.198], [5.838, 6.266, 11.424], [8.666, 0.412, 7.308], [8.943, 1.935, 11.149], [1.766, 6.825, 7.445], [0.81, 10.179, 8.902], [6.324, 6.992, 7.383], [8.29, 4.542, 9.857], [2.745, 2.935, 11.706], [6.371, 1.542, 8.178], [6.106, 6.777, 5.778], [9.204, 0.564, 11.927], [8.414, 3.063, 7.456], [5.112, 5.533, 5.375], [1.916, 9.336, 9.755], [1.471, 6.856, 5.836], [6.314, 8.736, 9.551], [9.918, 9.721, 9.632], [4.819, 0.511, 5.034], [3.581, 1.449, 14.237], [8.879, 8.308, 6.715], [6.965, 5.339, 12.07], [3.632, 4.993, 7.421], [3.628, 3.132, 5.388], [2.34, 7.395, 11.709], [10.38, 2.672, 10.997], [9.618, 9.664, 11.231], [6.022, 7.773, 12.001], [1.202, 9.896, 5.781], [1.726, 8.403, 5.301], [8.3, 4.557, 11.509], [1.096, 9.805, 7.385], [4.09, 7.516, 8.464], [7.354, 10.024, 5.302], [8.022, 2.986, 11.933], [2.25, 2.943, 10.163], [0.742, 2.746, 9.623], [10.402, 6.494, 5.568], [4.108, 9.411, 23.532], [9.365, 9.406, 23.544], [5.255, 0.658, 23.966], [2.277, 9.668, 19.329], [1.369, 0.785, 20.343], [0.329, 2.406, 22.147], [1.629, 7.443, 20.292], [5.581, 5.91, 22.147], [5.251, 4.161, 23.961], [7.328, 8.961, 14.56], [4.104, 5.907, 23.531], [8.111, 2.406, 21.961], [4.203, 1.001, 17.35], [1.446, 0.658, 22.429], [6.409, 5.99, 18.181], [0.082, 2.233, 19.954], [5.081, 9.495, 14.773], [0.334, 6.033, 19.688], [0.332, 9.408, 22.149], [8.106, 5.91, 21.96], [3.794, 5.318, 17.068], [5.646, 10.144, 17.529], [5.598, 2.4, 18.026], [1.441, 7.657, 22.425], [9.793, 4.48, 16.838], [0.922, 1.386, 16.51], [6.402, 7.574, 20.354], [2.815, 0.663, 23.904], [5.705, 5.158, 16.528], [0.008, 7.652, 23.959], [7.574, 5.875, 19.717], [5.251, 7.658, 23.962], [0.975, 5.468, 17.824], [6.304, 0.722, 20.348], [8.069, 0.658, 23.922], [2.55, 4.071, 17.951], [4.106, 2.407, 23.534], [9.787, 0.598, 16.797], [2.854, 5.904, 21.942], [9.639, 5.708, 15.377], [1.442, 4.156, 22.427], [2.86, 9.419, 21.944], [3.974, 8.544, 19.285], [5.586, 9.411, 22.152], [5.147, 2.521, 19.91], [9.121, 4.866, 18.849], [2.811, 4.159, 23.9], [9.363, 2.404, 23.544], [0.326, 5.905, 22.144], [9.227, 7.232, 19.97], [8.066, 7.658, 23.917], [6.696, 4.158, 22.443], [0.008, 4.155, 23.961], [3.713, 3.961, 19.551], [2.858, 2.406, 21.943], [1.885, 2.249, 12.929], [2.812, 7.66, 23.894], [9.152, 0.949, 19.718], [5.795, 9.459, 19.422], [0.927, 4.19, 20.358], [9.36, 5.904, 23.543], [7.737, 9.293, 18.778], [8.065, 4.157, 23.917], [8.115, 9.416, 21.961], [9.274, 9.367, 19.918], [0.012, 0.655, 23.964], [2.349, 0.03, 17.463], [6.7, 0.659, 22.446], [2.95, 2.548, 16.787], [5.585, 2.408, 22.153], [6.696, 7.659, 22.444], [0.686, 2.737, 18.156], [8.031, 6.548, 14.075], [3.918, 0.848, 19.33], [2.351, 4.54, 12.095], [2.585, 7.876, 16.111], [7.002, 2.912, 15.774], [6.183, 6.35, 15.168], [2.167, 6.103, 14.679], [7.8, 0.831, 17.658], [2.397, 1.446, 13.982], [5.877, 3.399, 15.389], [0.402, 9.212, 18.891], [2.387, 6.978, 15.424], [1.451, 0.831, 14.567], [7.364, 1.752, 15.585], [6.195, 9.219, 14.686], [0.317, 3.251, 15.671], [0.488, 4.508, 13.815], [7.74, 3.788, 16.508], [4.213, 6.37, 19.968], [6.523, 4.16, 20.344]]}, "structure_after_r2SCAN": {"cell_angstrom": [10.5, 10.5, 29.0], "elements": "O O O Si O Si O Si O O O Si Si O Si O Si O O Si O O O Si Si O O O Si Si O Si O Si O Si O Si O Si O O Si O Si O O O O Si O O O O O O O O O O Si O Si O Si O O O O O Si O Hf Hf O Hf O O O O O O Hf O Hf Hf O Hf O Hf O O O O O Hf Hf Hf O O Hf O Hf O O O O Hf Hf O O O Hf O O O Hf O O Hf O O O Hf O O O O O O Hf O Hf O O O Hf O O Hf O O Hf O Ca O O O C O O Ca C O O C O O C O Ca O Ca O", "tags": "11101001101000111110100100000011100101010110010010110101001111001000111022211212212212111122111211121212112121212212112221222121211121221212122111111111111111111111", "positions_angstrom": [[2.645, 5.702, 9.719], [4.159, 1.991, 11.599], [4.414, 0.324, 9.569], [3.048, 6.274, 8.266], [5.883, 6.188, 9.811], [3.704, 4.766, 5.801], [3.866, 1.414, 7.311], [4.413, 0.42, 11.191], [0.51, 9.161, 11.935], [5.513, 8.206, 5.186], [9.443, 5.342, 12.091], [8.765, 9.824, 6.119], [5.03, 0.634, 8.128], [2.208, 0.648, 5.362], [2.014, 8.94, 11.313], [5.897, 10.325, 11.595], [5.679, 7.415, 8.777], [8.25, 8.792, 11.429], [8.436, 1.596, 9.654], [8.962, 6.721, 6.31], [4.344, 5.759, 11.851], [8.94, 5.704, 7.59], [10.147, 10.12, 5.274], [2.846, 5.873, 11.311], [7.987, 1.631, 8.105], [7.657, 6.452, 5.339], [0.04, 3.918, 8.747], [5.44, 9.821, 7.237], [5.764, 9.775, 5.63], [8.961, 4.293, 8.386], [3.233, 9.932, 11.788], [6.656, 8.962, 11.131], [0.769, 1.302, 8.867], [3.611, 1.467, 5.711], [2.461, 5.691, 5.198], [5.79, 6.215, 11.423], [8.666, 0.412, 7.308], [8.959, 1.927, 11.149], [1.766, 6.825, 7.445], [0.795, 10.181, 8.901], [6.324, 6.992, 7.383], [8.191, 4.502, 9.786], [2.782, 2.888, 11.69], [6.371, 1.542, 8.178], [6.106, 6.777, 5.778], [9.199, 0.553, 11.918], [8.414, 3.063, 7.456], [5.112, 5.533, 5.375], [1.911, 9.354, 9.742], [1.471, 6.856, 5.836], [6.342, 8.693, 9.545], [9.909, 9.719, 9.632], [4.819, 0.511, 5.034], [3.385, 1.03, 14.268], [8.879, 8.308, 6.715], [6.905, 5.263, 12.034], [3.632, 4.993, 7.421], [3.628, 3.132, 5.388], [2.315, 7.372, 11.638], [10.41, 2.646, 10.997], [9.622, 9.651, 11.237], [6.042, 7.721, 11.978], [1.202, 9.896, 5.781], [1.726, 8.403, 5.301], [8.256, 4.569, 11.429], [1.096, 9.805, 7.385], [4.09, 7.516, 8.464], [7.354, 10.024, 5.302], [8.062, 3.006, 11.913], [2.275, 2.865, 10.142], [0.753, 2.735, 9.613], [10.402, 6.494, 5.568], [3.557, 9.278, 23.021], [8.813, 9.273, 23.033], [4.703, 0.524, 23.455], [1.726, 9.496, 18.884], [0.79, 0.668, 19.829], [-0.223, 2.272, 21.636], [1.115, 7.306, 19.77], [5.029, 5.776, 21.636], [4.699, 4.027, 23.45], [6.735, 8.934, 14.621], [3.553, 5.774, 23.02], [7.559, 2.273, 21.45], [3.641, 0.85, 16.827], [0.894, 0.524, 21.918], [5.856, 5.805, 17.694], [-0.532, 2.096, 19.488], [4.411, 8.722, 14.447], [-0.194, 5.892, 19.2], [-0.22, 9.274, 21.638], [7.554, 5.776, 21.449], [3.292, 5.078, 16.429], [5.084, 9.982, 16.984], [5.035, 2.265, 17.463], [0.889, 7.523, 21.914], [9.289, 4.19, 16.448], [0.338, 1.141, 16.089], [5.86, 7.436, 19.841], [2.263, 0.529, 23.393], [5.253, 4.997, 16.009], [-0.544, 7.519, 23.448], [7.038, 5.742, 19.23], [4.699, 7.525, 23.451], [0.484, 5.276, 17.361], [5.803, 0.59, 19.823], [7.517, 0.525, 23.411], [2.066, 3.938, 17.457], [3.554, 2.274, 23.023], [9.252, 0.237, 16.148], [2.302, 5.771, 21.431], [9.306, 5.525, 15.07], [0.89, 4.022, 21.916], [2.308, 9.285, 21.433], [3.446, 8.399, 18.79], [5.034, 9.277, 21.641], [4.647, 2.367, 19.377], [8.592, 4.721, 18.381], [2.26, 4.026, 23.389], [8.811, 2.27, 23.032], [-0.226, 5.772, 21.632], [8.693, 7.089, 19.48], [7.514, 7.525, 23.406], [6.145, 4.025, 21.932], [-0.544, 4.021, 23.45], [3.231, 3.845, 19.033], [2.307, 2.272, 21.432], [1.956, 2.191, 12.916], [2.26, 7.526, 23.383], [8.588, 0.79, 19.153], [5.244, 9.335, 18.903], [0.396, 4.039, 19.841], [8.808, 5.771, 23.032], [7.186, 9.115, 18.248], [7.513, 4.024, 23.406], [7.563, 9.282, 21.45], [8.703, 9.217, 19.422], [-0.54, 0.522, 23.453], [1.802, -0.13, 17.024], [6.149, 0.526, 21.935], [2.322, 2.374, 16.343], [5.033, 2.275, 21.642], [6.144, 7.526, 21.933], [-0.012, 2.566, 17.637], [7.825, 6.643, 13.98], [3.416, 0.688, 18.849], [2.324, 4.478, 12.04], [1.987, 7.688, 16.11], [6.543, 2.801, 15.196], [5.865, 6.255, 14.758], [1.672, 6.245, 14.319], [7.276, 0.542, 17.001], [2.24, 1.193, 13.866], [5.471, 3.329, 14.73], [-0.155, 9.077, 18.423], [1.842, 6.942, 15.246], [1.197, 0.597, 14.221], [6.92, 1.649, 14.991], [5.565, 8.792, 14.575], [-0.275, 2.96, 15.168], [0.27, 4.403, 13.598], [7.219, 3.632, 16.042], [3.691, 6.242, 19.524], [6.002, 4.02, 19.837]]}, "run_times": ["melt and quench of 2 cells with the learned potential PET-MAD, 64 runs (164 atoms): 2,156 to 4,932 s each on 4 vCPUs (AMD EPYC, Intel Xeon).", "r²SCAN relaxation, 125 runs (164 atoms): 141 to 1,114 s each on 16 vCPUs (AMD EPYC, Intel Xeon).", "HSE06 single point, 4 runs (164 atoms): 451 to 696 s each on 16 vCPUs (AMD EPYC)."]}